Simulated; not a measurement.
{"formula": "Ag3TeSe4", "space_group": "C2/m", "property": "relaxed structure and formation energy", "method": {"name": "r²SCAN", "program": "dft", "known_error": "On compounds other than oxides and halides in our tests, it missed measured formation enthalpies by 0.06 eV per atom and volumes by 1.6% on average. Its competing phases and elements may have used any of our builds. Put on one zero, their energies agreed within 0.13 meV per atom in nine of ten, but about one magnetic run in fifty ended in another state."}, "notes": ["A learned potential took the relaxation's first steps, and DFT finished it. No distortion of lower symmetry was looked for, except any that an order of spins or orbitals brings, so the crystal may be unstable against one.", "The values with spin–orbit coupling rest on a further run, with no atom moved. All the others leave it out.", "The hull is built from a list of measured and predicted phases of these elements, in the same method. Most of those were relaxed by a learned potential and then loosely by DFT, which in a few left the potential's cell as it was.", "In our tests the cohesive energies of 22 transition metals missed by 0.4 eV per atom on average, and a compound carries its elements' errors in proportion.", "The states at the Fermi level are averaged over about 0.1 eV.", "A label such as Ag1 counts that element's sites, in the structure's order.", "The formation energy is relative to fcc Ag, trigonal Te and trigonal Se.", "Our list of phases has no other structure of this formula, so none was compared."], "values": {"formation_energy_eV_per_atom": -0.051, "energy_above_hull_meV_per_atom": 38, "cohesive_energy_eV_per_atom": 2.67, "band_gap_eV": 0.0, "states_at_fermi_level_per_eV_per_atom": 0.51, "unenhanced_sommerfeld_coefficient_mJ_per_K2_per_mol_of_atoms": 1.19, "density_g_per_cm3": 7.08, "volume_Å3_per_atom": 22.48, "magnetic_order": "none", "formation_energy_with_spin_orbit_eV_per_atom": -0.047, "band_gap_with_spin_orbit_eV": 0.0, "states_at_fermi_level_with_spin_orbit_per_eV_per_atom": 0.52, "dimensions_of_bonding": 3, "is_polar": false, "nearest_neighbours_Å": {"Ag–Se": 2.64, "Te–Se": 2.83}, "neighbours": {"Ag1": "6 Se (2 at 2.76 and 4 at 2.82 Å) [AgSe₆ octahedron, angles 85 to 95°]", "Ag2": "6 Se (2 at 2.64, 2 at 2.78 and 2 at 3.06 Å) [AgSe₆ octahedron, uneven bonds]", "Te": "6 Se (2 at 2.83 and 4 at 2.87 Å) [TeSe₆ octahedron, angles 87 to 93°]", "Se1": "4 Ag (2 at 2.78 and 2 at 2.82 Å) and 2 Te at 2.87 Å", "Se2": "5 Ag (2 at 2.64, 1 at 2.76 and 2 at 3.06 Å) and 1 Te at 2.83 Å"}, "shortest_distances_of_other_pairs_Å": {"Ag–Ag": 3.95}, "lowest_mixture_of_other_formulas": [{"formula": "Ag2TeSe3", "space_group": "Cc", "share_of_atoms": 0.75, "formation_energy_eV_per_atom": -0.082, "structure_is_by_analogy": true}, {"formula": "AgSe2", "space_group": "Pnnm", "share_of_atoms": 0.125, "formation_energy_eV_per_atom": -0.088, "structure_is_by_analogy": true}, {"formula": "Ag2Se", "space_group": "P2_12_12_1", "share_of_atoms": 0.125, "formation_energy_eV_per_atom": -0.132, "structure_is_from": "the Materials Project"}], "energy_above_that_mixture_meV_per_atom": 38}, "structure": {"cell": {"a": 11.116, "b": 7.96, "c": 4.066, "beta": 91.18}, "sites": [["Ag", "2a", 0, 0, 0], ["Ag", "4f", 0.25, 0.25, 0.5], ["Te", "2b", 0, 0.5, 0], ["Se", "4h", 0, 0.2457, 0.5], ["Se", "4i", 0.2461, 0, 0.9274]], "relaxed_in": "r²SCAN", "before_relaxation": {"source": "a calculated one from the Alexandria database", "space_group": "C2/m", "cell": {"a": 11.23, "b": 7.973, "c": 4.078, "beta": 90.77}, "sites": [["Ag", "2a", 0, 0, 0], ["Ag", "4f", 0.25, 0.25, 0.5], ["Te", "2b", 0, 0.5, 0], ["Se", "4h", 0, 0.244, 0.5], ["Se", "4i", 0.2464, 0, 0.942]]}}, "notes_on_the_results": {"notes": ["Through its 6 Se, Ag1 shares edges with 10 Ag and 2 Te, and corners with 6 Te. Through its 6 Se, Ag2 shares edges with 8 Ag and 4 Te, and corners with 6 Ag (Ag–Se–Ag 172 to 179°). Through its 6 Se, Te shares edges with 10 Ag and 2 Te, and corners with 6 Ag.", "The relaxed crystal is itself among the listed phases, one from Alexandria.", "No lower state came from starting with parallel or opposed spins."]}, "run_times": {"relaxation_and_ground_state": ["The learned potential PET-MAD, first guess at the structure, which DFT may not use (8 atoms): 10 s on 4 vCPUs (AMD EPYC).", "r²SCAN single point, 8 runs (8 atoms): from 13 s (48 k-points, spin-polarised) to 23 s (175 k-points, spin-polarised, light settings) on 4 vCPUs (AMD EPYC), summing to 2.2 min.", "r²SCAN single point, 6 runs: from 12 s (8 atoms, 540 k-points) to 20 s (16 atoms, 108 k-points, spin-polarised, light settings) on 16 vCPUs (AMD EPYC), summing to 97 s.", "r²SCAN relaxation (8 atoms, 243 k-points, 5 steps): 13 s on 16 vCPUs (AMD EPYC).", "r²SCAN single point with band energies (8 atoms, 240 k-points, bands at 335 k-points): 19 s on 16 vCPUs (AMD EPYC).", "r²SCAN single point with density of states (8 atoms, 135 k-points, 1,080-point k-mesh for the density of states): 13 s on 16 vCPUs (AMD EPYC).", "r²SCAN+SOC single point with density of states (8 atoms, 135 k-points, 1,080-point k-mesh for the density of states): 49 s on 16 vCPUs (AMD EPYC).", "Together these used 61 vCPU-minutes."]}}